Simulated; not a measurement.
{"formula": "Ni2In9", "space_group": "P2/m", "property": "electric field gradients and quadrupole couplings", "method": {"name": "r²SCAN", "program": "our DFT code", "known_error": "In our tests on 74 crystals, 83 quadrupole couplings of various elements lay typically 10% from the measured ones, and within 25% four times in five, though small ones can be far off."}, "notes": ["The gradients are for atoms at rest. Vzz is the tensor's principal value of largest size. A coupling is the size of eQVzz/h, for the isotope's tabulated quadrupole moment Q (Stone, IAEA, INDC(NDS)-0833, 2021). A site's number counts its element's sites in the structure's order.", "Spin–orbit coupling is left out, which can move the gradients at and beside In. In our tests it moved some heavy elements' by next to nothing, and Bi's in Bi₂Se₃ by over half.", "The gradient at Ni is less sure than the known error says. In our repeats of gradients over 0.3 × 10²¹ V/m² that passed our other checks, our DFT code's and VASP's sizes differed by over a quarter at 17 of 48 sites of Ni and 12 of 44 of Ir, against 4% of all others."], "caution": "Some of these results are doubtful; see the notes after them.", "structure": {"cell": {"a": 9.384, "b": 3.128, "c": 9.112, "beta": 110.1}, "sites": [["Ni", "2m", 0.4839, 0, 0.3455], ["In", "1a", 0, 0, 0], ["In", "2m", 0.0144, 0, 0.3402], ["In", "2m", 0.3275, 0, 0.8097], ["In", "2n", 0.3268, 0.5, 0.1107], ["In", "2n", 0.3137, 0.5, 0.4589]], "relaxed_in": "r²SCAN", "starting_structure": "a calculated one from the Alexandria database"}, "values": {"sites": {"Ni": {"Vzz_1e21_V_per_m2": -1.08, "asymmetry": 0.31, "isotope": "61Ni", "quadrupole_coupling_size_MHz": 4.22, "highest_NQR_line_MHz": 2.14}, "In1": {"Vzz_1e21_V_per_m2": -3.43, "asymmetry": 0.8, "Vzz_axis": "at 13° to its shortest bond (to In)", "isotope": "115In", "quadrupole_coupling_size_MHz": 63.9, "highest_NQR_line_MHz": 10.1}, "In2": {"Vzz_1e21_V_per_m2": 4.88, "asymmetry": 0.21, "Vzz_axis": "along b (towards a neighbouring In)", "isotope": "115In", "quadrupole_coupling_size_MHz": 91.1, "highest_NQR_line_MHz": 15.1}, "In3": {"Vzz_1e21_V_per_m2": -9.77, "asymmetry": 0.2, "Vzz_axis": "towards a neighbouring Ni", "isotope": "115In", "quadrupole_coupling_size_MHz": 182, "highest_NQR_line_MHz": 30.3}, "In4": {"Vzz_1e21_V_per_m2": 12.3, "asymmetry": 0.79, "Vzz_axis": "at 83° to its shortest bond (to Ni)", "isotope": "115In", "quadrupole_coupling_size_MHz": 231, "highest_NQR_line_MHz": 36.4}, "In5": {"Vzz_1e21_V_per_m2": 6.67, "asymmetry": 0.36, "Vzz_axis": "at 70° to its shortest bond (to Ni)", "isotope": "115In", "quadrupole_coupling_size_MHz": 124, "highest_NQR_line_MHz": 20.5}}}, "ground_state": {"method": "r²SCAN", "program": "our DFT code", "energy_above_hull_meV_per_atom": 78, "magnetic_order": "none"}, "notes_on_the_results": {"notes": ["At In1, a coarser mesh of k-points changes the gradient by 11%.", "By Löwdin's projections, In3's p orbital along the axis of Vzz holds 0.67 electrons, and the two across it 0.57 each on average; In4's p orbital along the axis of Vzz holds 0.55 electrons, and the two across it 0.70 each on average; In5's p orbital along the axis of Vzz holds 0.64 electrons, and the two across it 0.72 each on average. These counts move charge from anions to cations, so they compare only between sites with like neighbours, and to about 0.03 electron. In our tests an imbalance of under 0.2 electron followed the gradient poorly.", "At Ni, a coarser mesh of k-points may change the gradient by up to a quarter, or by 0.04 × 10²¹ V/m² where it is small.", "The remaining notes are on the crystal's structure and ground state.", "The crystal's relaxation moved far from the starting structure."]}, "run_times": {"this_property": ["Our DFT code, r²SCAN single point with electric field gradients, 2 runs (11 atoms): 22 s (720 k-points) and 24 s (390 k-points) on 16 vCPUs.", "Our DFT code, r²SCAN single point (11 atoms, 360 k-points): 23 s on 16 vCPUs (Intel Xeon).", "Together these used 18 vCPU-minutes."]}}